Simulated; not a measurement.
{"formula": "Li2GdScF8", "space_group": "I-4", "property": "band gap", "method": {"name": "HSE06, without phonons or spin–orbit coupling", "program": "dft", "known_error": "In our tests on 19 halides to which it gave over 6 eV, HSE06 was 2 eV narrower than the measured gap on average."}, "notes": ["The least direct gap is taken within one spin.", "HSE06's band edges were sought on its k-mesh, at points where the ground state's bands lie at or near their edges, and where its own levels pointed to a narrower gap. So a place that symmetry doesn't fix is usually taken from those bands, and is only rough.", "HSE06 with spin–orbit coupling isn't set up here for magnets.", "Coordinates of k are in the reciprocal axes of the conventional cell.", "The remaining notes are on the crystal's structure and ground state.", "r²SCAN can choose the wrong magnetic order, or give one to a crystal that really has none."], "caution": "The crystal's structure or ground state is in some doubt; see the notes after the results.", "values": {"band_gap_eV": 8.83, "gap_type": "between opposite spins", "valence_top_at": "near k = (0.24, 0.15, 1)", "conduction_bottom_at": "zone-boundary point k = (0.5, 0.5, 0)", "least_direct_gap_eV": 8.88, "least_direct_gap_at": "near k = (0.25, 0.25, 1)", "band_gap_with_spin_orbit_eV": null}, "structure": {"cell": {"a": 5.097, "c": 10.493}, "sites": [["Li", "2a", 0, 0, 0], ["Li", "2c", 0, 0.5, 0.25], ["Gd", "2b", 0, 0, 0.5], ["Sc", "2d", 0, 0.5, 0.75], ["F", "8g", 0.1528, 0.2844, 0.9146], ["F", "8g", 0.182, 0.7854, 0.3237]], "relaxed_in": "r²SCAN", "starting_structure": "a calculated one from the Alexandria database"}, "ground_state": {"method": "r²SCAN", "program": "dft", "energy_above_hull_meV_per_atom": 8, "band_gap_eV": 6.46, "magnetic_order": "ferromagnetic", "kind_of_order_is_decided_in_this_method": false}, "notes_on_the_results": {"notes": ["The valence top is in the majority spin, and the conduction bottom in the other.", "The remaining notes are on the crystal's structure and ground state.", "The magnetic order is undecided, since the lowest states are too close to rank with confidence.", "The gap depends on the order: in r²SCAN and on the same k-points, another state, with opposed spins and no net moment, has a gap that is 0.06 eV wider."]}, "run_times": {"this_property": ["HSE06 single point with band energies (12 atoms, 4×4×4 k-mesh, bands at 3 k-points, spin-polarised): 36 s on 16 vCPUs (Intel Xeon)."]}}